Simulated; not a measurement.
{"formula": "Sr3ScP3", "space_group": "P2_1/c", "property": "point defect", "of": {"defect": "O on P's site", "site": ["P", "4e", 0.3805, 0.0766, 0.6636]}, "method": {"name": "HSE06 supercell at one k-point, with the atoms held where r²SCAN+rVV10 left them after a search in PBEsol, and corrected for its size", "program": "VASP 6.6.1, with our DFT code for the band gap and the permittivities, and pydefect 0.10.1 for the correction"}, "notes": ["Charges from +1 to −1 were calculated, in a supercell of 56 atoms whose images lie 11.6 Å apart. There, at one mean-value k-point, away from Γ, VASP relaxed 13 defect structures with PBEsol, and then, with r²SCAN+rVV10, the best at each charge that the defect held. A relaxation stops, often at its first step in the second functional, once it is predicted to gain under 4 meV more in the first or 8 meV in the second, and that gain is counted. One that runs out of steps may have up to 50 meV left. The size correction (after Kumagai and Oba) uses a static permittivity of 13.9 to 14.9 by axis. Of three sites it is on the one that is lowest at a charge of +1, by 0.03 and 0.04 eV in PBEsol. Its other charges were started only there, and on another site its levels may differ.", "Only the nearest neighbours are listed, so longer bonds may be left out.", "The remaining notes are on the crystal's structure and ground state.", "The gap in r²SCAN+rVV10 is typically 20 to 30% too narrow, by our tests."], "caution": "Some of these results are doubtful; see the notes after them.", "values": {"host_band_gap_eV": 2.35, "stable_charges": [1, 0], "transition_levels": [{"charges": "+1/0", "above_valence_band_eV": 2.02, "below_conduction_band_eV": 0.33}]}, "structure": {"cell": {"a": 8.717, "b": 7.664, "c": 12.157, "beta": 96.72}, "sites": [["Sr", "4e", 0.0901, 0.1666, 0.1269], ["Sr", "4e", 0.3125, 0.7356, 0.79], ["Sr", "4e", 0.4008, 0.2336, 0.9201], ["Sc", "4e", 0.1716, 0.5882, 0.0486], ["P", "4e", 0.0842, 0.0584, 0.3644], ["P", "4e", 0.2584, 0.6068, 0.5131], ["P", "4e", 0.3805, 0.0766, 0.6636]], "relaxed_in": "r²SCAN+rVV10", "starting_structure": "a calculated one from the Alexandria database"}, "ground_state": {"method": "r²SCAN+rVV10", "program": "our DFT code", "energy_above_hull_meV_per_atom": 33, "magnetic_order": "none"}, "notes_on_the_results": {"notes": ["VASP then ran HSE06 on three of the defect's structures and on the perfect cell, with the atoms held. Those are the states that were stable in r²SCAN or might become so, and the hybrid hasn't tested any other charge. The valence-band top is the perfect cell's highest level, moved by r²SCAN's step from its k-point to the true top, and the gap of 2.3 eV is HSE06's by our DFT code.", "As the Fermi level rises through the gap, the defect's charge goes from +1 to 0. (+1/0) lies 2.02 eV above the valence-band top and 0.33 eV below the conduction-band bottom. No negative state was found to be stable in the gap.", "Counting from the valence-band top, the study from r²SCAN+rVV10's energies, in the same gap, has (+1/0) at 1.94 eV.", "At a charge of +1, it has 1 Sc at 1.97 Å and 2 Sr at 2.52 to 2.68 Å, where P had 1 Sc at 2.50 Å and 3 Sr at 2.93 to 3.20 Å (of which 1 Sr is now 3.88 Å away), and lies 0.8 Å off the site, and one Sr atom has moved 0.7 Å towards the defect's site. At a charge of 0, with one unpaired electron and 57% of the atoms' spin on one Sc, two Sr and one O, it has 1 Sc at 1.96 Å and 3 Sr at 2.46 to 2.61 Å, where P had 1 Sc at 2.50 Å and 3 Sr at 2.93 to 3.20 Å (of which 1 Sr is now 4.21 Å away), and lies 1.2 Å off the site, and one Sr atom has moved 0.9 Å towards the defect's site.", "At a charge of −1 the extra electrons spread widely from each of the search's usual starting structures that settled in PBEsol, whose conduction band lies too low. So four distorted starting structures were relaxed again at a k-point where that band lies 0.10 eV higher. None gave a settled structure with those electrons localised in the gap. A DX centre isn't ruled out.", "The remaining notes are on the crystal's structure and ground state.", "The crystal lies 33 meV per atom above another structure of this formula, one built by analogy with a form of Sr₃InP₃, in space group Pnma."], "on_the_method": {"known_error": "Twenty donors' levels were 0.13 eV from measured ones on average, but the eight deeper than 0.1 eV were 0.3 off and the worst 1.2."}}, "run_times": {"this_property": ["Our DFT code, r²SCAN single point (28 atoms, 18 k-points): 25 s on 4 vCPUs (Intel Xeon).", "Our DFT code, r²SCAN single point (28 atoms, 48 k-points): 15 s on 16 vCPUs (AMD EPYC).", "Our DFT code, r²SCAN single point with band energies, 4 runs (28 atoms): from 14 s (18 k-points, bands at 24 k-points) to 28 s (18 k-points, bands at 58 k-points) on 16 vCPUs, summing to 77 s.", "Our DFT code, HSE06 single point with band energies (28 atoms, 12 k-points, bands at 3 k-points): 4.4 min on 32 vCPUs (Intel Xeon).", "Our DFT code, r²SCAN DFPT Γ-point phonons, permittivity and Born charges with their ground state (28 atoms, 18 k-points, further k-points of its own for the field's response): 5.0 min on 16 vCPUs (Intel Xeon).", "pydefect, finite-size charge corrections, 20 runs: 1 to 5 s each on 4 vCPUs, summing to 50 s.", "Its runs, timed or not, include those on the perfect crystal, and the semilocal search for the defect's structures."]}}